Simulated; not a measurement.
{"material": "Ag(001) on Ti-ended TiB₂(0001) (aluminium diboride structure)", "family": "metal films on borides", "design": {"metal": "Ag(001)", "substrate": "TiB2(0001):Ti"}, "interface": "Ag(001) on Ti-ended TiB₂(0001) (aluminium diboride structure)", "metal_structure": "fcc", "model": "A clean film on a clean face, at 0 K. It is strained to a common cell with at least six of its atoms to a layer, and never to a smaller one or a multiple of that, even where the two lattices match, so it usually meets the face at many different sites. The work of adhesion is the work to part them, or twice the metal's surface energy if that is less. The contact angle follows from it by the Young–Dupré equation.", "method": "r²SCAN+rVV10 with PAW at 450 eV, in the DFT code. The learned potential PET-MAD searched for the face's reconstruction and the film's placing, and DFT relaxed the lowest that it found, with the ceramic's lower half held and the film's outer layers rigid. There is no dipole correction. Each material's crystal and surface energy, and an insulator's band edges, were calculated once beforehand, and aren't among this design's timed runs.", "check_against_measurements": {"summary": "The work of adhesion was compared with published wetting, mostly read at second hand (Samsonov 1973, Passerone 2006 and 2007, and others). Nearly all is of liquid drops, whose works were divided by 0.78, the median ratio of the liquids' measured tensions to the calculated surface energies. On 18 pairs, changes were 1.21 J/m² off, against 1.36 for predicting none. All 18 were calculated to wet fully, though 13 were measured at over 90°, perhaps on oxidised faces. Each value is then twice the metal's surface energy, whatever the substrate. With one disputed pair, Cu on TiB₂, the method is no better than predicting no change. The height is unchecked. Those pairs are all on TiB₂, ZrB₂ and HfB₂, so the other borides are unchecked, as are films of Sb, Bi and compounds.", "properties": {"work of adhesion": {"bar": "missed, with an error in a change of 1.21 J/m² where at most 0.45 was allowed, and 55% of signs right where 80% were needed", "least_change_taken_as_resolved": "1.3 J/m²"}}}, "work_of_adhesion_J_per_m2": 2.59, "work_to_part_J_per_m2": 3.16, "work_to_part_before_sides_relax_J_per_m2": 3.29, "work_to_part_by_PET_MAD_J_per_m2": 3.01, "given_back_as_sides_relax_J_per_m2": {"film": 0.11, "ceramic": 0.02}, "contact_angle_degrees": 0, "metal_surface_energy_J_per_m2": 1.29, "ceramic_surface_energy_mean_of_both_faces_J_per_m2": 4.68, "first_layer_above_highest_ceramic_atom_angstrom": 2.28, "first_layer_to_nearest_ceramic_atom": {"Ag–Ti": {"least_angstrom": 2.6, "mean_angstrom": 2.69, "film_atoms": 11, "film_atoms_near_the_least": 11, "near_means_within_angstrom": 0.35}, "Ag–B": {"least_angstrom": 3.83, "mean_angstrom": 3.91, "film_atoms": 11, "film_atoms_near_the_least": 11, "near_means_within_angstrom": 0.35}}, "in_the_top_angstrom_of_a_cell_of_the_bare_face": "1 Ti", "area_angstrom2": 94.9, "film_principal_strains": [0.0489, -0.0091], "angle_as_laid_between_film_shortest_in_plane_bond_and_face_shortest_repeat_degrees": 13.9, "k_mesh": [3, 3, 1], "structure_relaxed_by_PET_MAD": {"cell_angstrom": [[-4.534, 7.853, 0.0], [-7.556, -7.853, 0.0], [0.0, 0.0, 27.452]], "elements": ["Ti", "Ti", "Ti", "Ti", "Ti", "Ti", "Ti", "Ti", "Ti", "Ti", "Ti", "Ti", "B", "B", "B", "B", "B", "B", "B", "B", "B", "B", "B", "B", "B", "B", "B", "B", "B", "B", "B", "B", "B", "B", "B", "B", "Ti", "Ti", "Ti", "Ti", "Ti", "Ti", "Ti", "Ti", "Ti", "Ti", "Ti", "Ti", "B", "B", "B", "B", "B", "B", "B", "B", "B", "B", "B", "B", "B", "B", "B", "B", "B", "B", "B", "B", "B", "B", "B", "B", "Ti", "Ti", "Ti", "Ti", "Ti", "Ti", "Ti", "Ti", "Ti", "Ti", "Ti", "Ti", "B", "B", "B", "B", "B", "B", "B", "B", "B", "B", "B", "B", "B", "B", "B", "B", "B", "B", "B", "B", "B", "B", "B", "B", "Ag", "Ag", "Ag", "Ag", "Ag", "Ag", "Ag", "Ag", "Ag", "Ag", "Ag", "Ag", "Ag", "Ag", "Ag", "Ag", "Ag", "Ag", "Ag", "Ag", "Ag", "Ag", "Ag", "Ag", "Ag", "Ag", "Ag", "Ag", "Ag", "Ag", "Ag", "Ag", "Ag", "Ag", "Ag", "Ag", "Ag", "Ag", "Ag", "Ag", "Ag", "Ag", "Ag", "Ag"], "positions_angstrom": [[-9.002, -0.025, 13.407], [-7.587, 2.586, 13.43], [-6.044, 5.266, 13.482], [-7.546, -2.659, 13.426], [-6.002, -0.024, 13.439], [-4.571, 2.638, 13.437], [-10.585, -2.576, 13.431], [-6.076, -5.287, 13.388], [-4.534, -2.653, 13.48], [-2.988, 0.031, 13.434], [-9.126, -5.2, 13.408], [-12.056, 0.053, 13.397], [-9.058, -1.748, 11.866], [-7.541, 0.861, 11.866], [-6.057, 3.497, 11.891], [-7.567, -4.365, 11.861], [-6.029, -1.76, 11.881], [-4.532, 0.875, 11.883], [-3.043, 3.508, 11.874], [-10.569, 0.867, 11.847], [-4.536, -4.373, 11.876], [-3.017, -1.745, 11.896], [-1.517, 0.887, 11.868], [-4.536, 6.122, 11.881], [-7.535, -0.888, 11.874], [-6.045, 1.742, 11.882], [-4.548, 4.378, 11.883], [-6.042, -3.504, 11.877], [-4.521, -0.88, 11.892], [-3.036, 1.758, 11.868], [-9.077, -3.484, 11.864], [-9.061, 1.732, 11.864], [-7.56, 4.362, 11.896], [-1.508, -0.862, 11.88], [-7.567, -6.102, 11.846], [-10.568, -0.868, 11.864], [-9.059, -0.004, 10.262], [-7.553, 2.618, 10.269], [-6.049, 5.239, 10.272], [-7.552, -2.619, 10.266], [-6.037, -0.004, 10.27], [-4.541, 2.623, 10.27], [-3.027, 5.24, 10.266], [-6.043, -5.235, 10.261], [-4.529, -2.619, 10.271], [-3.024, 0.001, 10.271], [-1.52, 2.623, 10.262], [-0.002, 0.001, 10.262], [-9.068, -1.745, 8.652], [-7.556, 0.872, 8.652], [-6.045, 3.49, 8.652], [-7.556, -4.363, 8.652], [-6.045, -1.745, 8.652], [-4.534, 0.872, 8.652], [-3.022, 3.49, 8.652], [-10.579, 0.872, 8.652], [-4.534, -4.363, 8.652], [-3.022, -1.745, 8.652], [-1.511, 0.872, 8.652], [-4.534, 6.108, 8.652], [-7.556, -0.872, 8.652], [-6.045, 1.745, 8.652], [-4.534, 4.363, 8.652], [-6.045, -3.49, 8.652], [-4.534, -0.872, 8.652], [-3.022, 1.745, 8.652], [-9.068, -3.49, 8.652], [-9.068, 1.745, 8.652], [-7.556, 4.363, 8.652], [-1.511, -0.872, 8.652], [-7.556, -6.108, 8.652], [-10.579, -0.872, 8.652], [-9.068, -0.0, 6.996], [-7.556, 2.618, 6.996], [-6.045, 5.235, 6.996], [-7.556, -2.618, 6.996], [-6.045, 0.0, 6.996], [-4.534, 2.618, 6.996], [-3.022, 5.235, 6.996], [-6.045, -5.235, 6.996], [-4.534, -2.618, 6.996], [-3.022, 0.0, 6.996], [-1.511, 2.618, 6.996], [0.0, 0.0, 6.996], [-9.068, -1.745, 5.5], [-7.556, 0.872, 5.5], [-6.045, 3.49, 5.5], [-7.556, -4.363, 5.5], [-6.045, -1.745, 5.5], [-4.534, 0.872, 5.5], [-3.022, 3.49, 5.5], [-10.579, 0.872, 5.5], [-4.534, -4.363, 5.5], [-3.022, -1.745, 5.5], [-1.511, 0.872, 5.5], [-4.534, 6.108, 5.5], [-7.556, -0.873, 5.5], [-6.045, 1.745, 5.5], [-4.534, 4.363, 5.5], [-6.045, -3.49, 5.5], [-4.534, -0.873, 5.5], [-3.022, 1.745, 5.5], [-9.068, -3.49, 5.5], [-9.068, 1.745, 5.5], [-7.556, 4.363, 5.5], [-1.511, -0.873, 5.5], [-7.556, -6.108, 5.5], [-10.579, -0.873, 5.5], [-9.876, 3.367, 15.809], [-4.991, 10.026, 15.768], [-5.234, 7.04, 15.81], [-8.011, 6.55, 15.815], [-10.82, 6.078, 15.771], [-13.593, 5.156, 15.783], [-8.179, 9.395, 15.784], [-11.503, 8.895, 15.774], [-10.129, 0.352, 15.773], [-8.832, 12.199, 15.773], [-7.104, 3.895, 15.82], [-8.472, 2.035, 17.886], [-11.333, 1.277, 18.036], [-3.258, 6.24, 17.823], [-6.122, 5.507, 17.943], [-8.991, 4.913, 17.936], [-11.846, 4.158, 17.826], [-6.645, 8.379, 17.88], [-9.612, 7.743, 17.835], [-12.54, 7.037, 17.804], [-7.117, 11.218, 17.816], [-10.046, 10.527, 17.834], [-10.168, 3.062, 19.915], [-5.497, 10.201, 19.915], [-4.947, 7.346, 19.915], [-7.832, 6.632, 19.915], [-10.717, 5.918, 19.915], [-13.602, 5.204, 19.915], [-8.382, 9.487, 19.915], [-11.267, 8.774, 19.915], [-9.618, 0.207, 19.915], [-8.931, 12.343, 19.915], [-7.283, 3.776, 19.915], [-8.45, 1.992, 21.952], [-11.336, 1.278, 21.952], [-3.23, 6.275, 21.952], [-6.115, 5.561, 21.952], [-9.0, 4.847, 21.952], [-11.885, 4.133, 21.952], [-6.664, 8.416, 21.952], [-9.55, 7.703, 21.952], [-12.435, 6.989, 21.952], [-7.214, 11.272, 21.952], [-10.099, 10.558, 21.952]]}, "structure_relaxed_by_DFT": {"cell_angstrom": [[-4.534, 7.853, 0.0], [-7.556, -7.853, 0.0], [0.0, 0.0, 27.452]], "elements": ["Ti", "Ti", "Ti", "Ti", "Ti", "Ti", "Ti", "Ti", "Ti", "Ti", "Ti", "Ti", "B", "B", "B", "B", "B", "B", "B", "B", "B", "B", "B", "B", "B", "B", "B", "B", "B", "B", "B", "B", "B", "B", "B", "B", "Ti", "Ti", "Ti", "Ti", "Ti", "Ti", "Ti", "Ti", "Ti", "Ti", "Ti", "Ti", "B", "B", "B", "B", "B", "B", "B", "B", "B", "B", "B", "B", "B", "B", "B", "B", "B", "B", "B", "B", "B", "B", "B", "B", "Ti", "Ti", "Ti", "Ti", "Ti", "Ti", "Ti", "Ti", "Ti", "Ti", "Ti", "Ti", "B", "B", "B", "B", "B", "B", "B", "B", "B", "B", "B", "B", "B", "B", "B", "B", "B", "B", "B", "B", "B", "B", "B", "B", "Ag", "Ag", "Ag", "Ag", "Ag", "Ag", "Ag", "Ag", "Ag", "Ag", "Ag", "Ag", "Ag", "Ag", "Ag", "Ag", "Ag", "Ag", "Ag", "Ag", "Ag", "Ag", "Ag", "Ag", "Ag", "Ag", "Ag", "Ag", "Ag", "Ag", "Ag", "Ag", "Ag", "Ag", "Ag", "Ag", "Ag", "Ag", "Ag", "Ag", "Ag", "Ag", "Ag", "Ag"], "positions_angstrom": [[-9.01, -0.029, 13.401], [-7.58, 2.589, 13.418], [-6.05, 5.261, 13.466], [-7.546, -2.643, 13.414], [-6.005, -0.026, 13.423], [-4.573, 2.638, 13.423], [-10.592, -2.585, 13.42], [-6.078, -5.281, 13.392], [-4.531, -2.649, 13.465], [-3.0, 0.023, 13.42], [-9.127, -5.201, 13.408], [-12.061, 0.046, 13.393], [-9.061, -1.749, 11.875], [-7.543, 0.861, 11.876], [-6.055, 3.495, 11.898], [-7.566, -4.365, 11.877], [-6.03, -1.759, 11.888], [-4.533, 0.873, 11.888], [-3.042, 3.504, 11.882], [-10.572, 0.868, 11.863], [-4.535, -4.373, 11.891], [-3.019, -1.747, 11.905], [-1.518, 0.884, 11.881], [-4.538, 6.119, 11.891], [-7.537, -0.886, 11.88], [-6.046, 1.742, 11.888], [-4.55, 4.376, 11.89], [-6.042, -3.502, 11.889], [-4.523, -0.88, 11.898], [-3.036, 1.756, 11.879], [-9.077, -3.485, 11.876], [-9.062, 1.733, 11.878], [-7.561, 4.362, 11.904], [-1.511, -0.864, 11.892], [-7.566, -6.103, 11.864], [-10.572, -0.87, 11.876], [-9.06, -0.004, 10.265], [-7.556, 2.618, 10.273], [-6.049, 5.238, 10.275], [-7.552, -2.622, 10.268], [-6.036, -0.005, 10.27], [-4.542, 2.622, 10.271], [-3.028, 5.239, 10.268], [-6.045, -5.236, 10.267], [-4.53, -2.622, 10.274], [-3.023, -0.001, 10.273], [-1.52, 2.622, 10.266], [-0.002, 0.001, 10.267], [-9.068, -1.745, 8.652], [-7.556, 0.872, 8.652], [-6.045, 3.49, 8.652], [-7.556, -4.363, 8.652], [-6.045, -1.745, 8.652], [-4.534, 0.872, 8.652], [-3.022, 3.49, 8.652], [-10.579, 0.872, 8.652], [-4.534, -4.363, 8.652], [-3.022, -1.745, 8.652], [-1.511, 0.872, 8.652], [-4.534, 6.108, 8.652], [-7.556, -0.872, 8.652], [-6.045, 1.745, 8.652], [-4.534, 4.363, 8.652], [-6.045, -3.49, 8.652], [-4.534, -0.872, 8.652], [-3.022, 1.745, 8.652], [-9.068, -3.49, 8.652], [-9.068, 1.745, 8.652], [-7.556, 4.363, 8.652], [-1.511, -0.872, 8.652], [-7.556, -6.108, 8.652], [-10.579, -0.872, 8.652], [-9.068, 0.0, 6.996], [-7.556, 2.618, 6.996], [-6.045, 5.235, 6.996], [-7.556, -2.618, 6.996], [-6.045, 0.0, 6.996], [-4.534, 2.618, 6.996], [-3.022, 5.235, 6.996], [-6.045, -5.235, 6.996], [-4.534, -2.618, 6.996], [-3.022, 0.0, 6.996], [-1.511, 2.618, 6.996], [0.0, 0.0, 6.996], [-9.068, -1.745, 5.5], [-7.556, 0.872, 5.5], [-6.045, 3.49, 5.5], [-7.556, -4.363, 5.5], [-6.045, -1.745, 5.5], [-4.534, 0.872, 5.5], [-3.022, 3.49, 5.5], [-10.579, 0.872, 5.5], [-4.534, -4.363, 5.5], [-3.022, -1.745, 5.5], [-1.511, 0.872, 5.5], [-4.534, 6.108, 5.5], [-7.556, -0.873, 5.5], [-6.045, 1.745, 5.5], [-4.534, 4.363, 5.5], [-6.045, -3.49, 5.5], [-4.534, -0.873, 5.5], [-3.022, 1.745, 5.5], [-9.068, -3.49, 5.5], [-9.068, 1.745, 5.5], [-7.556, 4.363, 5.5], [-1.511, -0.873, 5.5], [-7.556, -6.108, 5.5], [-10.579, -0.873, 5.5], [-9.938, 3.34, 15.79], [-5.069, 9.973, 15.742], [-5.171, 7.058, 15.78], [-7.95, 6.555, 15.761], [-10.772, 6.064, 15.716], [-13.596, 5.175, 15.726], [-8.183, 9.402, 15.724], [-11.513, 8.864, 15.716], [-10.056, 0.41, 15.746], [-8.873, 12.201, 15.716], [-7.159, 3.871, 15.764], [-8.475, 2.026, 17.808], [-11.337, 1.277, 17.962], [-3.25, 6.241, 17.751], [-6.124, 5.501, 17.854], [-8.988, 4.914, 17.852], [-11.861, 4.159, 17.754], [-6.643, 8.381, 17.8], [-9.589, 7.743, 17.75], [-12.519, 7.024, 17.726], [-7.136, 11.228, 17.73], [-10.07, 10.521, 17.75], [-10.168, 3.064, 19.786], [-5.497, 10.202, 19.786], [-4.947, 7.347, 19.786], [-7.832, 6.633, 19.786], [-10.718, 5.919, 19.786], [-13.603, 5.205, 19.786], [-8.382, 9.488, 19.786], [-11.267, 8.775, 19.786], [-9.618, 0.208, 19.786], [-8.932, 12.344, 19.786], [-7.283, 3.777, 19.786], [-8.451, 1.993, 21.824], [-11.336, 1.279, 21.824], [-3.23, 6.276, 21.824], [-6.115, 5.562, 21.824], [-9.0, 4.848, 21.824], [-11.885, 4.134, 21.824], [-6.664, 8.418, 21.824], [-9.55, 7.704, 21.824], [-12.435, 6.99, 21.824], [-7.214, 11.273, 21.824], [-10.099, 10.559, 21.824]]}, "work_of_adhesion_is_capped": "The calculated work to part is larger than the metal's own work of cohesion, so the work of adhesion is the latter. The work to part is the interface's, and a margin of under about 0.1 J/m² doesn't settle which would break first.", "run_times": ["search of a film's placings with PET-MAD (152 atoms): 77 s on 16 vCPUs (AMD EPYC).", "r²SCAN+rVV10 relaxation of a slab, 5 runs (44 to 152 atoms): 81 to 483 s each on 16 vCPUs (Intel Xeon)."]}